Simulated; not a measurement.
{"formula": "Pb(OH)Cl", "space_group": "C2/m", "property": "electric field gradients and quadrupole couplings", "method": {"name": "r²SCAN+rVV10", "program": "dft", "known_error": "In our tests on 74 crystals, 83 quadrupole couplings of various elements lay typically 10% from the measured ones, and within 25% four times in five, though small ones can be far off."}, "notes": ["The gradients are for atoms at rest. Vzz is the tensor's principal value of largest size. A coupling is the size of eQVzz/h, for the isotope's tabulated quadrupole moment Q (Stone, IAEA, INDC(NDS)-0833, 2021).", "Spin–orbit coupling is left out, which can move the gradients at and beside Pb. In our tests it moved some heavy elements' by next to nothing, and Bi's in Bi₂Se₃ by over half.", "We haven't compared a gradient at Pb with measurement, so the known error doesn't cover it.", "Our tests had no ²H. Where water or a CH₃, NH₃ or NH₄ group turns, a measured coupling is an average, and can be far smaller.", "The remaining notes are on the crystal's structure and ground state.", "The gap in r²SCAN+rVV10 is typically 20 to 30% too narrow, by our tests.", "With spin–orbit coupling a gap in r²SCAN+rVV10 is usually too narrow, so it needn't be nearer the real one than the gap without."], "caution": "Some of these results are doubtful; see the notes after them.", "structure": {"cell": {"a": 10.811, "b": 3.996, "c": 7.202, "beta": 117.46}, "sites": [["Pb", "4i", 0.1716, 0, 0.2379], ["O", "4i", 0.2002, 0, 0.5875], ["H", "4i", 0.1177, 0, 0.6078], ["Cl", "4i", 0.4334, 0, 0.1928]], "relaxed_in": "r²SCAN+rVV10", "starting_structure": "a measured one from the Crystallography Open Database"}, "values": {"sites": {"Pb": {"Vzz_1e21_V_per_m2": 14.9, "asymmetry": 0.84}, "O": {"Vzz_1e21_V_per_m2": 10.4, "asymmetry": 0.06, "isotope": "17O", "quadrupole_coupling_size_MHz": 6.42, "highest_NQR_line_MHz": 1.93}, "H": {"Vzz_1e21_V_per_m2": 4.25, "asymmetry": 0.01, "isotope": "2H", "quadrupole_coupling_size_MHz": 0.294, "highest_NQR_line_MHz": 0.221}, "Cl": {"Vzz_1e21_V_per_m2": 3.82, "asymmetry": 0.65, "Vzz_axis": "along a", "isotope": "35Cl", "quadrupole_coupling_size_MHz": 7.54, "highest_NQR_line_MHz": 4.03}}}, "ground_state": {"method": "r²SCAN+rVV10", "program": "dft", "energy_above_hull_meV_per_atom": 0, "magnetic_order": "none"}, "notes_on_the_results": {"notes": ["By Löwdin's projections, Cl's p orbital along the axis of Vzz holds 1.79 electrons, and the two across it 1.88 each on average. These counts move charge from anions to cations, so they compare only between sites with like neighbours, and to about 0.03 electron. In our tests an imbalance of under 0.2 electron followed the gradient poorly.", "Where the asymmetry is near 1, Vzz's sign and axis say little."]}, "run_times": {"this_property": ["r²SCAN+rVV10 single point with electric field gradients (8 atoms, 288 k-points): 12 s on 4 vCPUs (AMD EPYC).", "r²SCAN+rVV10 single point (8 atoms, 288 k-points): 15 s on 4 vCPUs (AMD EPYC).", "Together these used 1.8 vCPU-minutes."]}}